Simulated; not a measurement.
{"formula": "TiNiPd3", "space_group": "C2/m", "property": "plasma frequency and Fermi velocity", "method": {"name": "r²SCAN", "program": "The DFT code and BoltzTraP2 26.3.1", "known_error": "In our tests on 28 metals, its plasma frequencies missed the measured ones by 13% in the median and were mostly too high, most of all in the magnets Fe and FeSn, at 1.7 and 2.6 times the measured."}, "notes": ["BoltzTraP2 interpolated the bands from 8428 irreducible k-points. The sums over the Fermi surface are at 300 K, without spin–orbit coupling. The plasma frequency is Drude's, unscreened. All electrons are taken to have one mean free path λ, which isn't calculated. Correlations that make electrons heavier are left out."], "values": {"plasma_frequency_eV": 3.41, "rms_fermi_velocity_1e5_m_per_s": 3.46, "resistivity_times_mean_free_path_1e-16_ohm_m2": 16.4, "lowest_plasma_frequency_eV": 3.01, "highest_plasma_frequency_eV": 3.86, "resistivity_times_mean_free_path_along_best_axis_1e-16_ohm_m2": 13.6, "resistivity_times_mean_free_path_along_worst_axis_1e-16_ohm_m2": 22.3}, "structure": {"cell": {"a": 14.033, "b": 3.716, "c": 5.512, "beta": 102.04}, "sites": [["Ti", "4i", 0.1123, 0, 0.0375], ["Ni", "4i", 0.2971, 0, 0.1446], ["Pd", "4i", 0.1047, 0, 0.561], ["Pd", "4i", 0.3012, 0, 0.6696], ["Pd", "4i", 0.4981, 0, 0.2414]], "relaxed_in": "r²SCAN", "starting_structure": "a calculated one from the Alexandria database"}, "ground_state": {"method": "r²SCAN", "program": "dft", "energy_above_hull_meV_per_atom": 97, "magnetic_order": "none"}, "notes_on_the_results": {"notes": ["The plasma frequency is 3.86 eV at 6° from a, 3.30 along b and 3.01 at 6° from the normal to the ab plane, with a root mean square of 3.41. On their own k-mesh, these sums have 0.52 states per eV and atom at the Fermi level.", "The resistivity times λ is 13.6 × 10⁻¹⁶ Ω m² along a, 15.7 along b and 22.3 normal to the ab plane, with a harmonic mean of 16.4."]}, "run_times": {"this_property": ["r²SCAN single point with band energies, 21 runs (10 atoms, 336 k-points): from 13 s (bands at 320 k-points) to 56 s (bands at 936 k-points) on 16 vCPUs, summing to 9.8 min.", "BoltzTraP2, band interpolation and Boltzmann transport, 4 runs (10 atoms): from 3 s (7 bands, 165 irreducible k-points) to 55 s (8 bands, 3,128 irreducible k-points) on 4 vCPUs (AMD EPYC), summing to 68 s.", "BoltzTraP2, band interpolation and Boltzmann transport (10 atoms, 8 bands, 8,428 irreducible k-points): 3.2 min on 32 vCPUs (AMD EPYC).", "Together these used 4.4 vCPU-hours."]}}